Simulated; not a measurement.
{"title": "Selective deposition: Ru(tmm)(CO)₃ [tricarbonyl(trimethylenemethane)ruthenium] on a layer of the inhibitor aniline on Cu₂O(100) with 5.6 bridging OH per nm² (a model of copper's native oxide)", "layer": {"each_molecule_binds_by": "aniline + OH* → C₆H₆N* + H₂O", "molecules_in_the_full_cell": 6, "molecules_per_nm2": 4.2, "note": "The layer is taken as given here, whether or not it would form and last at a process's temperature."}, "notation": "A star marks what is bound to the surface, and an inhibitor's group is written as its formula in square brackets.", "series": [{"series": "Selective deposition: Ru(tmm)(CO)₃ [tricarbonyl(trimethylenemethane)ruthenium] on a layer of aniline on each surface", "what_changes": "the surface"}, {"series": "Selective deposition: each precursor on a layer of aniline on Cu₂O(100) with 5.6 bridging OH per nm² (a model of copper's native oxide)", "what_changes": "the precursor"}, {"series": "Selective deposition: Ru(tmm)(CO)₃ [tricarbonyl(trimethylenemethane)ruthenium] on a layer of each inhibitor on Cu₂O(100) with 5.6 bridging OH per nm² (a model of copper's native oxide)", "what_changes": "the inhibitor"}], "method": {"slab": "The slab was cut from the bulk crystal, with 4 planes of Cu, and an H on each outer O of both sides, so that every Cu is Cu(I) with two bonds. The whole slab was relaxed, and its lower half then held. Three anneals of 1.5 ps from 550 K in r²SCAN+rVV10 found no lower form. Learned potentials proposed the layer's packing. For this record DFT relaxed all but the 56 held atoms of the slab's 186 (Cu₆₄C₃₆H₄₆N₆O₃₄), in a periodic cell of 11.96 by 11.96 Å at 90° (1.43 nm²) that is 32.5 Å high. Those atoms and that height are the full layer's.", "dft": "Plane-wave PAW DFT, with a cutoff of 540 eV (around which the plane waves fade out), the Γ point alone, Gaussian smearing of 0.01 eV and a dipole correction. Each gas is one molecule in a box, at the same cutoff. Structures were converged on r²SCAN+rVV10's own forces, to 0.05 eV/Å, or at worst 0.1, unless a doubt says otherwise, by our optimiser, in which a learned potential only chooses the next point. Each energy is then a single point with a search for lower electronic states, magnetic ones included. The values in HSE06-D3(BJ), optB88-vdW and rev-vdW-DF2 are such single points on r²SCAN+rVV10's structures, and not those methods' own minima or saddles.", "search": "The structures were proposed by the potential PET-MAD (PET-MAD-S 1.6, learned from r²SCAN without spin), with D3(BJ) added. For binding, the whole precursor was dropped on the layer from up to 28 starts, and the lowest were briefly annealed with the layer. A reaction's own start counts as bound too, unless the potential's way in to it has a hump that would hinder it. A lower start behind such a hump is noted, or listed as a reaction if it binds by over 1.8 eV. Each search's energies count from the lowest, in DFT, of a few forms of the layer alone, among them any lower one that it had itself made. These reactions were searched, unless a note says otherwise: the sort that is fastest on the clean face and up to two others, at the roomiest places that the layer leaves, and the likeliest of a few sorts of attack on the inhibitor. For each, the precursor was lowered into the layer from up to 28 starts, held with its bonds half made, and annealed. The lowest structures were climbed to saddles, or scanned along those bonds. Where the top was low, the precursor was also drawn back out by stages, to look for a higher point on its way in. DFT then converged the best path's top and its products, but didn't follow the path between them. A saddle has a negative curvature in DFT along the reacting bonds, and may have soft unstable motions besides. Where none was reached, the top is a structure that springs held, without the springs' energy, which can lie above or below the true saddle. Where the way in has a top too, the values are for the one whose free energy at 500 K is estimated to be higher, and each rate takes whichever is higher by its own method and temperature. One search or more was repeated with springs that keep the face's reacting atoms or the attacked inhibitor in place, as its first path had strayed. That can also bar a real path, such as one that pulls an atom out of the face. A second learned potential also annealed some of the best structures, and its structure is used where DFT found that clearly lower. A lower pose or path, or another reaction altogether, may exist.", "states": "All of these are r²SCAN+rVV10's, unless a key names another method. An atom's number is its place in the cell, and a bonded neighbour is any atom within about 1.3 times the sum of the covalent radii, which at a saddle can be a mere contact. Energies count from the surface before the step, with any arriving gas far away. A slab's gap and edges are those of the whole thin slab at its k-points, surface states and underside included, so they aren't the material's own. The dipole is the whole cell's, and is positive where its positive end is on top. The room above a site is the mean distance to the inhibitors' nearest heavy atom from points 1.5, 3 and 4.5 Å above it, each counted up to 6 Å. Positions are those of the precursor and the atoms that hold it, with the vacuum along +z.", "rates": "Rates are by transition-state theory, from each named method's energies on r²SCAN+rVV10's structures, with a value for each temperature. The spread is the range of the methods' logarithms. rev-vdW-DF2 and optB88-vdW are close kin, so their agreement shows little. Gases are ideal, with their translation, rigid rotation, symmetry number and spin. Estimated vibrations come from a rule of ours, which turns a gas's rigid motions into soft vibrations and is fitted to calculated ones, so their prefactors are only typical ones. On 919 calculated states, most of them outside that fit, it misses the free energy's thermal part by 12% on average (about 13-fold in a rate at 280 °C), and by far more with bulky ligands, so it's shifted to match a like calculated state where there is one. For a bulky precursor that is bonded or reacting on an insulator's layer, that shift instead comes from fits of ours to how tightly its structure is held, made on about 4,000 calculated states. With each face left out in turn, they miss those states' thermal part by 5% on average (about threefold in a rate at 250 °C). They're less sure in the most crowded states, and at a top that is no saddle. Every site is taken to cover 0.2 nm², to match the calculated one, to ignore its neighbours and to trap each molecule that strikes it while it's empty. Desorption follows from that by detailed balance. “At once” marks a constant over kT/h, about 10¹³ s⁻¹, where this theory fails and no spread is given. A reaction's rate is how fast an unreacted site is converted for good, if that were its only reaction. A product can fall back until its by-product leaves, or until a further step uses it up, which is assumed to take a second. Only the time that a site spends unreacted is counted, so a rate can exceed that step's. The rate includes the wait for a molecule, so it can't exceed the collisions, and methods that all reach that limit may still differ on the barrier. Tunnelling, other conformers and a weakly bound molecule's free gliding are left out, so the spread isn't the whole error. These are single steps on an ideal face, and not rates of growth."}, "known_errors": ["A second check judged r²SCAN+rVV10's mean errors by pass marks that we fixed beforehand. Its measurements are mostly of small molecules, and its desorptions mostly of weakly bound ones, near 200 K. The 55 free-energy barriers to desorption from metals were 22% off, mostly too high, which passes, but is no better than guessing one value for all (rev-vdW-DF2 was 30% off, mostly too low, and misses). Without Au and Ag r²SCAN+rVV10's error is 32%, which would miss. The 31 on bare oxides and graphite were 18% off, which passes (rev-vdW-DF2 was 29% off, and misses). The 20 prefactors of desorption were 1.5 decades off, mostly too high, which only just passes, but is no better than guessing one value for all. The 16 free-energy barriers to a first reaction on metals were 26% off, mostly too low, which misses (rev-vdW-DF2 was 26% off, mostly too low, and misses). The 14 free-energy barriers to a layer's decomposition on metals were 51% off, mostly too high, which misses, and is no better than guessing one value for all (rev-vdW-DF2 was 50% off, and misses). The worst was four times too high, in a perfect layer that left its fragments no free site, and 3 more layers gave no value. The 10 chances that a precursor reacts at a collision were 4.2 decades off, too high in 8, which misses, and is no better than guessing one value for all (rev-vdW-DF2 was 4.0 decades off, too high in 8, and misses). About half of those references are our estimates from the dose that saturates a face, whereas the calculation is for its best site. The 12 chances that H₂ or CH₄ reacts at a collision with a metal were 1.6 decades off, too high in 12, which passes (rev-vdW-DF2 was 1.0 decades off, too high in 10, and passes). The 43 full layers' densities were 27% off, which misses. On metals the outcome was right for 42 of 43 molecules that react on heating, and 18 of 27 that leave whole, which misses. Another 5 of its slowest cases hadn't ended. No rate was checked for a precursor of Mo, Ru or Hf, on a native oxide, or for any precursor on a layer.", "The layer is one packing in a small periodic cell, on an ideal slab, and a missing molecule repeats in every cell. A real layer has a range of gaps, and boundaries and dirt, and can spread aside to make room. A co-reactant can also change it, as by hydrolysing a silane's remaining ligands. So these numbers don't say whether a real film grows. No barrier in a layer has been checked against a measurement.", "Forty cases on layers were searched again, from another seed and with twice the effort. In r²SCAN+rVV10, 76 bound states moved by 0.06 eV on average (5% of the binding), and three were lower by 0.2 to 0.9 eV. 126 reactions' tops moved by 0.15 eV (13% of their mean distance from the gas's level): 12 were lower by 0.2 to 1.3 eV, and 14 higher by 0.2 to 1.0. Both searches share their potentials and their rules for sites, and can miss the same path.", "Outside the rates, energies are electronic ones, extrapolated to no smearing, with no zero-point, thermal or entropy terms and no spin–orbit coupling. They hold for this slab and coverage, and the slab's size wasn't varied for this case.", "These are calculated steps on ideal slabs, and no forecast of whether or where a film grows, even where the methods agree. A rule that we built on such steps called 22 of 50 published cases of selective deposition rightly (44%), where always saying “no selectivity” gets 25."], "doubts": ["A real native oxide is disordered, can have Cu(II) at its top, and has the metal beneath it. This slab has none of those, and no Cu that lacks a bond."], "on_the_full_layer": {"the_layer_alone": {"room_above_the_roomiest_site_Å": 2.2, "gap_eV": {"r²SCAN+rVV10": 1.21, "HSE06-D3(BJ)": 2.41}, "band_edges_from_the_vacuum_eV": {"r²SCAN+rVV10": {"highest_filled": -4.07, "lowest_empty": -2.86}, "HSE06-D3(BJ)": {"highest_filled": -4.81, "lowest_empty": -2.39}}, "dipole_e_Å": 0.08}, "binding": {"value": {"quantity": "adsorption energy of the whole precursor, which is negative where it binds", "eV": {"r²SCAN+rVV10": -0.52, "HSE06-D3(BJ)": -0.54, "optB88-vdW": -0.65, "rev-vdW-DF2": -0.43}, "agreement": "The slab's 4 methods with dispersion agree on the sign, and span 0.22 eV, or 42% of r²SCAN+rVV10's value."}, "held_by": "no bond or hydrogen bond, going by distances", "shortest_distances_Å": {"its O to an inhibitor's H": 2.63}, "height_of_its_Ru_above_the_undisturbed_layer's_highest_heavy_atom_Å": 2.7, "bader_charge_of_the_bound_molecule_e": -0.02}, "reactions": [{"sort": "loss of its CO to the gas", "equation": "Ru(tmm)(CO)₃ → Ru(tmm)(CO)₂* + CO"}, {"sort": "addition of the face's O–H to its tmm ligand and its Ru", "equation": "O–H* + Ru(tmm)(CO)₃ → O–Ru(CO)₃(tmm·H)*"}], "not_searched": ["No attack on the inhibitor was searched, since none of the usual sorts suits it and this precursor.", "The clean face's reaction Ru(tmm)(CO)₃ → C₇H₅O₃Ru* + H*, by C–H scission wasn't searched here."], "rates": {"celsius": [150, 250, 350], "gas_pressure_Pa": 10, "log10_collisions_with_a_site_per_second": [4.2, 4.2, 4.1], "the_whole_molecule": {"vibrations": "estimated", "entropy_of_adsorption_J_per_mol_K_at_250_C_and_1_bar": -184, "desorption": {"log10_rate_constant_per_second": {"r²SCAN+rVV10": [12.7, "at once", "at once"], "rev-vdW-DF2": ["at once", "at once", "at once"], "optB88-vdW": [11.2, 12.4, "at once"], "HSE06-D3(BJ)": [12.5, "at once", "at once"]}}, "log10_share_of_sites_taken_if_it_did_not_react": {"r²SCAN+rVV10": [-8.4, -9.4, -10.1], "rev-vdW-DF2": [-9.5, -10.3, -10.8], "optB88-vdW": [-7.0, -8.3, -9.1], "HSE06-D3(BJ)": [-8.3, -9.3, -10.0], "spread": [2.5, 2.0, 1.7]}}, "reactions": [{"equation": "Ru(tmm)(CO)₃ → Ru(tmm)(CO)₂* + CO"}, {"equation": "O–H* + Ru(tmm)(CO)₃ → O–Ru(CO)₃(tmm·H)*"}]}}, "run_times": ["annealing of the layer with the learned potential PET-MAD and D3(BJ), 2 runs (175 to 186 atoms): 471 to 615 s each on 16 vCPUs (AMD EPYC).", "search for the precursor's poses on the layer with the learned potential PET-MAD and D3(BJ), 2 runs (192 to 203 atoms): 802 to 806 s each on 16 vCPUs (AMD EPYC, Intel Xeon).", "search for the precursor's reaction in the layer with the learned potential PET-MAD and D3(BJ), 5 runs (192 to 203 atoms): 2,340 to 3,249 s each on 16 vCPUs (AMD EPYC, Intel Xeon).", "r²SCAN+rVV10 relaxation of a molecule in the DFT code, with the learned potential PET-MAD choosing the steps, 2 runs (2 to 17 atoms): 14 to 42 s each on 8 vCPUs (AMD EPYC).", "r²SCAN+rVV10 single point of a molecule in the DFT code, with a search for lower electronic states, 2 runs (2 to 17 atoms): 18 to 45 s each on 8 vCPUs (AMD EPYC).", "r²SCAN+rVV10 relaxation, with the learned potential PET-MAD choosing the steps, 14 runs (175 to 203 atoms): 39 to 757 s each on 16 vCPUs (AMD EPYC, Intel Xeon).", "anneals by molecular dynamics, and relaxations with a learned potential, and not DFT, 5 runs (192 to 203 atoms): 62 to 185 s each on one shared H100.", "r²SCAN+rVV10 single point, with a search for lower electronic states, 11 runs (175 to 203 atoms): 354 to 934 s each on 16 vCPUs (AMD EPYC, Intel Xeon).", "r²SCAN+rVV10 held relaxation, with the learned potential PET-MAD choosing the steps, 2 runs (203 atoms): 317 to 605 s each on 16 vCPUs (Intel Xeon).", "rev-vdW-DF2 single point, with a search for lower electronic states, 2 runs (175 to 186 atoms): 110 to 126 s each on 16 vCPUs (AMD EPYC).", "optB88-vdW single point, with a search for lower electronic states, 2 runs (175 to 186 atoms): 116 to 149 s each on 16 vCPUs (AMD EPYC, Intel Xeon).", "HSE06-D3(BJ) single point, with a search for lower electronic states, 2 runs (175 to 186 atoms): 25 s each on one H200.", "rev-vdW-DF2 single point of a molecule in the DFT code, with a search for lower electronic states, 2 runs (2 to 17 atoms): 12 to 36 s each on 8 vCPUs (AMD EPYC).", "optB88-vdW single point of a molecule in the DFT code, with a search for lower electronic states, 2 runs (2 to 17 atoms): 10 to 38 s each on 8 vCPUs (AMD EPYC).", "HSE06-D3(BJ) single point of a molecule in the DFT code, with a search for lower electronic states (17 atoms): 16 s on one H200.", "rev-vdW-DF2 single points on 3 structures in the DFT code, with a search for lower electronic states (203 atoms): 438 s on 16 vCPUs (Intel Xeon).", "optB88-vdW single points on 3 structures in the DFT code, with a search for lower electronic states (203 atoms): 300 s on 16 vCPUs (AMD EPYC).", "HSE06-D3(BJ) single points on 3 structures in the DFT code, with a search for lower electronic states (203 atoms): 5,676 s on 16 vCPUs (Intel Xeon).", "r²SCAN+rVV10 search for a saddle in the DFT code, with the learned potential PET-MAD choosing the steps, 4 runs (192 atoms): 365 to 4,040 s each on 16 vCPUs (AMD EPYC, Intel Xeon).", "HSE06-D3(BJ) single point of a molecule in the DFT code, with a search for lower electronic states (2 atoms): 11 s on 8 vCPUs (AMD EPYC).", "rev-vdW-DF2 single points on 6 structures in the DFT code, with a search for lower electronic states (192 atoms): 497 s on 16 vCPUs (AMD EPYC).", "optB88-vdW single points on 6 structures in the DFT code, with a search for lower electronic states (192 atoms): 587 s on 16 vCPUs (AMD EPYC).", "HSE06-D3(BJ) single points on 6 structures in the DFT code, with a search for lower electronic states (192 atoms): 5,798 s on 16 vCPUs (AMD EPYC)."]}